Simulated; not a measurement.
{"formula": "PdRh2Te6", "space_group": "P-31m", "property": "Bader charges", "method": {"name": "r²SCAN+rVV10, with Bader's analysis of the density", "program": "our DFT code", "known_error": "In our tests on over 100 crystals, our DFT code's and VASP's mean charges of an element differed by 0.01 e in the median, and by about 0.3 e at most, in perchlorates, where our DFT code's match a calculation with all the electrons."}, "notes": ["A Bader charge is not an oxidation state: in a salt it's usually smaller, and in an alloy it also counts how the atoms share the space.", "Our own script averages the atoms' charges, and gives any maximum of the density on a bond between two like atoms of a non-metal or metalloid to those atoms.", "Electrons between the atoms, as in an electride, count as an atom's unless the density has a maximum there.", "The values leave out spin–orbit coupling."], "structure": {"cell": {"a": 6.895, "c": 5.283}, "sites": [["Pd", "1a", 0, 0, 0], ["Rh", "2c", "1/3", "2/3", 0], ["Te", "6k", 0.3404, 0, 0.2558]], "relaxed_in": "r²SCAN+rVV10", "starting_structure": "a calculated one from the Alexandria database"}, "values": {"mean_charges_e": {"Pd": -0.18, "Rh": -0.21, "Te": 0.1}, "mean_basin_volumes_Å3": {"Pd": 18.4, "Rh": 17.7, "Te": 27.3}}, "ground_state": {"method": "r²SCAN+rVV10", "program": "our DFT code", "energy_above_hull_meV_per_atom": 9, "magnetic_order": "none"}, "run_times": {"this_property": ["Our DFT code, r²SCAN+rVV10 single point with Bader charges (9 atoms, 490 k-points): 42 s on 4 vCPUs (AMD EPYC)."]}}